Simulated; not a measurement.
{"formula": "Na3V(SO4)3", "space_group": "P-1", "property": "orbital make-up of the electronic states", "method": {"name": "r²SCAN+U (U = 1 eV on V), with Löwdin's projections of the states", "program": "our DFT code", "known_error": "In our tests on eleven compounds of Cr to Ni, VASP's U, which acts on other orbitals than our DFT code's, gave the d states 1 to 9 points more of the valence edge, in one made the lowest empty state another band's, and moved the d states' centre up by up to 0.4 eV and the anion's p down by up to 0.6 in the five where those were compared, while another choice of orbitals often changes a share by 10 to 60% of itself."}, "notes": ["Our DFT code projects the states on free atoms' orbitals, made orthogonal by Löwdin's method, and our own script averages over energy, so counts and shares are approximate.", "A shell's centre is the mean energy of the middle 80% of its filled states, over all its element's atoms, and its marks are the means around their 10% and 90% points. Its count includes its share of the bonds, so a formally empty shell has one too.", "What a shell has below the lowest energy that is counted, as in the 2s bands of N, O and F, is left out, so its count can be short.", "Energies are from the valence-band top, and states are counted down to −12 eV. A shell may have gaps between its marks, so its centre is a mean and needn't be a level. Weight in a distant band can pull a mark far out, and the centre too.", "The U lowers the filled states of the shell that it acts on and raises the empty ones, so these figures depend on its size.", "The shares of the highest filled and the lowest empty state are means over any states that are degenerate with them. Those within 0.3 eV can differ, since a flatter band nearby can outweigh that state.", "The rest of the states lies in shells that aren't named, such as most elements' outer s, or in no orbital, as between the atoms. Most metals' empty p shells aren't projected on, so their neighbours' counts and shares take in part of that weight.", "The remaining notes are on the crystal's structure and ground state.", "In our tests on oxides, the gap in r²SCAN with a U missed measured ones by 0.5 eV on average, and was about as often too wide as too narrow.", "r²SCAN+U can choose the wrong magnetic order, or give one to a crystal that really has none.", "With a U, an order of the d orbitals can distort a crystal far more than it really does."], "caution": "The crystal's structure or ground state is in some doubt; see the notes after the results.", "structure": {"cell": {"a": 8.141, "b": 8.339, "c": 8.416, "alpha": 106.9, "beta": 107.84, "gamma": 107.6}, "sites": [["Na", "2i", 0.1288, 0.2676, 0.6489], ["Na", "2i", 0.2565, 0.6437, 0.113], ["Na", "2i", 0.3691, 0.8983, 0.7402], ["V", "1a", 0, 0, 0], ["V", "1h", 0.5, 0.5, 0.5], ["S", "2i", 0.0431, 0.396, 0.2584], ["S", "2i", 0.2525, 0.0406, 0.3955], ["S", "2i", 0.4172, 0.2836, 0.0724], ["O", "2i", 0.0165, 0.758, 0.9235], ["O", "2i", 0.0255, 0.6766, 0.6258], ["O", "2i", 0.0264, 0.4731, 0.7873], ["O", "2i", 0.0631, 0.9947, 0.2495], ["O", "2i", 0.2087, 0.9849, 0.5332], ["O", "2i", 0.2585, 0.4962, 0.3442], ["O", "2i", 0.2756, 0.1185, 0.071], ["O", "2i", 0.3235, 0.3771, 0.9835], ["O", "2i", 0.3566, 0.952, 0.3193], ["O", "2i", 0.3661, 0.2479, 0.4885], ["O", "2i", 0.45, 0.5924, 0.7266], ["O", "2i", 0.471, 0.7861, 0.0123]], "relaxed_in": "r²SCAN+U (U = 1 eV on V)", "starting_structure": "a measured one from the Crystallography Open Database"}, "values": {"filled_shells": {"V 3d": {"electrons_per_atom": 3.1, "centre_eV": -2.39, "lower_mark_eV": -7.8, "upper_mark_eV": -0.1}, "S 3p": {"electrons_per_atom": 1.2, "centre_eV": -7.55, "lower_mark_eV": -8.4, "upper_mark_eV": -5.1}, "O 2p": {"electrons_per_atom": 4.9, "centre_eV": -4.29, "lower_mark_eV": -8.3, "upper_mark_eV": -1.9}}, "shares_within_0.3_eV_of_the_valence_band_top_percent": {"V 3d": 73, "O 2p": 24, "S 3p": 1, "the rest": 2}, "shares_within_0.3_eV_of_the_conduction_band_bottom_percent": {"V 3d": 85, "O 2p": 13, "S 3p": 1, "the rest": 2}, "shares_of_the_highest_filled_state_percent": {"V 3d": 68, "O 2p": 30, "the rest": 2}, "shares_of_the_lowest_empty_state_percent": {"V 3d": 85, "O 2p": 12, "S 3p": 1, "the rest": 2}, "other_spins_edge_below_the_valence_band_top_eV": 1.48, "other_spins_edge_above_the_conduction_band_bottom_eV": 1.26, "top_and_bottom_have_opposite_spins": false}, "ground_state": {"method": "r²SCAN+U", "program": "our DFT code", "energy_above_hull_meV_per_atom": 0, "magnetic_order": "ferromagnetic", "kind_of_order_is_decided_in_this_method": false}, "notes_on_the_results": {"notes": ["The remaining notes are on the crystal's structure and ground state.", "The crystal's relaxation began in space group R-3 with 38 atoms in the primitive cell, and didn't keep that symmetry.", "The magnetic order is undecided, since the lowest states are too close to rank with confidence.", "The gap depends on the order: in r²SCAN+U and on the same k-points, another state, with opposed spins and no net moment, has a gap that is 0.07 eV wider.", "The electrons with a U may settle in several states, and this is the lowest that a search found in this cell."]}, "run_times": {"this_property": ["Our DFT code, r²SCAN+U single point with density of states (38 atoms, 4×4×4 k-mesh, 8×8×8 k-mesh for the density of states, spin-polarised): 5.4 min on 16 vCPUs (AMD EPYC)."]}}